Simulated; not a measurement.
{"formula": "MgPtZn3", "space_group": "Cmcm", "property": "plasma frequency and Fermi velocity", "method": {"name": "r²SCAN", "program": "The DFT code and BoltzTraP2 26.3.1", "known_error": "In our tests on 28 metals, its plasma frequencies missed the measured ones by 13% in the median and were mostly too high, most of all in the magnets Fe and FeSn, at 1.7 and 2.6 times the measured."}, "notes": ["BoltzTraP2 interpolated the bands from 531 irreducible k-points. The sums over the Fermi surface are at 300 K, without spin–orbit coupling. The plasma frequency is Drude's, unscreened. All electrons are taken to have one mean free path λ, which isn't calculated. Correlations that make electrons heavier are left out."], "values": {"plasma_frequency_eV": 5.97, "rms_fermi_velocity_1e5_m_per_s": 8.82, "resistivity_times_mean_free_path_1e-16_ohm_m2": 12.8, "lowest_plasma_frequency_eV": 5.6, "highest_plasma_frequency_eV": 6.34, "resistivity_times_mean_free_path_along_best_axis_1e-16_ohm_m2": 11.3, "resistivity_times_mean_free_path_along_worst_axis_1e-16_ohm_m2": 14.9}, "structure": {"cell": {"a": 5.205, "b": 12.855, "c": 4.837}, "sites": [["Mg", "4c", 0, 0.4045, 0.25], ["Pt", "4c", 0, 0.8273, 0.25], ["Zn", "4a", 0, 0, 0], ["Zn", "8g", 0.2449, 0.1605, 0.25]], "relaxed_in": "r²SCAN", "starting_structure": "a calculated one from the Alexandria database"}, "ground_state": {"method": "r²SCAN", "program": "dft", "energy_above_hull_meV_per_atom": 105, "magnetic_order": "none"}, "notes_on_the_results": {"notes": ["The plasma frequency is 6.34 eV along b, 5.94 along c and 5.60 along a, with a root mean square of 5.97. On their own k-mesh, these sums have 0.28 states per eV and atom at the Fermi level.", "The resistivity times λ is 11.3 × 10⁻¹⁶ Ω m² along b, 12.5 along c and 14.9 along a, with a harmonic mean of 12.8."]}, "run_times": {"this_property": ["r²SCAN single point with band energies (10 atoms, 256 k-points, bands at 92 k-points): 37 s on 4 vCPUs (Intel Xeon).", "r²SCAN single point with band energies, 4 runs (10 atoms, 256 k-points): from 16 s (bands at 220 k-points) to 27 s (bands at 531 k-points) on 16 vCPUs (Intel Xeon), summing to 87 s.", "BoltzTraP2, band interpolation and Boltzmann transport, 3 runs (10 atoms, 4 bands): from 12 s (531 irreducible k-points) to 15 s (220 irreducible k-points) on 4 vCPUs (AMD EPYC), summing to 41 s.", "Together these used 28 vCPU-minutes."]}}